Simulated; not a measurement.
{"formula": "Ba2LaNbO6", "space_group": "C2/m", "property": "vacancy", "of": {"defect": "O vacancy", "site": ["O", "4i", 0.2738, 0, 0.2012], "charge": 0}, "method": {"name": "r²SCAN supercell, relaxed in a fixed cell", "program": "dft", "known_error": "In 25 pure metals the vacancy's energy was 0.3 eV from the measured one on average and up to 1.1 eV off, and O's in twelve oxides 0.8 eV and up to 1.9; no alloy or metallic compound was checked, and of magnetic compounds only two oxides, whose O vacancies were 0.3 and 0.9 eV too high."}, "notes": ["It is in a supercell of 60 atoms that repeats every 10.5 Å.", "In the compound the chemical potential of O is at most its element's, and wherever it is lower, the vacancy costs less by as much.", "Only the neutral defect was calculated, though in a crystal with a gap a charged one may cost less.", "An element's sites are numbered in the order in which the structure lists them.", "The remaining notes are on the crystal's structure and ground state.", "In a wide-gap oxide of Ti, V, Nb, Ta, Mo or W, the gap in r²SCAN is typically 0 to 15% below the measured edge of absorption, by our tests."], "structure": {"cell": {"a": 10.529, "b": 6.092, "c": 6.171, "beta": 125.13}, "sites": [["Ba", "4i", 0.2478, 0, 0.7407], ["La", "2a", 0, 0, 0], ["Nb", "2d", 0, 0.5, 0.5], ["O", "4i", 0.2738, 0, 0.2012], ["O", "8j", 0.0402, 0.2687, 0.3152]], "relaxed_in": "r²SCAN", "starting_structure": "a measured one from the Crystallography Open Database"}, "values": {"formation_energy_with_its_atom_put_in_its_element_eV": 6.65, "the_same_with_no_atom_moved_eV": 6.77, "element_as": "O₂ molecules", "change_of_net_moment_muB": 0.0}, "ground_state": {"method": "r²SCAN", "program": "dft", "energy_above_hull_meV_per_atom": 0, "magnetic_order": "none"}, "notes_on_the_results": {"notes": ["Of the sites that DFT relaxed, the cheapest is O1.", "Relaxing moves the nearest atoms: 1 Nb by 0.06 Å outwards; 1 La by 0.02 Å outwards.", "The crystal's gap in r²SCAN is 3.60 eV, and the vacancy leaves 2.0 electrons in levels about 0.2 eV under the conduction band. In so small a cell, the vacancy's energy can lie 0.5 eV from a lone one's.", "A learned potential (PET-OMat) gave DFT its first guesses, and found no other low minimum by pushing the atoms around this vacancy. Also relaxed: O2, 0.01 eV higher (its largest move is O's 0.34 Å and its highest filled level lies about 3.3 eV above the valence band)."]}, "run_times": {"this_property": ["The learned potential PET-OMat, relaxations of a supercell with a vacancy (59 atoms, 2 defect positions): 65 s on 16 vCPUs (AMD EPYC).", "r²SCAN relaxation in a fixed cell, 4 runs (6 k-points): from 26 s (60 atoms, 6 steps) to 66 s (59 atoms, 19 steps) on 16 vCPUs (AMD EPYC), summing to 3.1 min.", "r²SCAN single point, 9 runs (59 atoms): from 15 s (6 k-points) to 78 s (3×3×3 k-mesh) on 16 vCPUs, summing to 6.6 min.", "r²SCAN single point, 3 runs: from 10 s (10 atoms, 36 k-points) to 36 s (59 atoms, 6 k-points) on 4 vCPUs, summing to 64 s.", "Together these used 2.9 vCPU-hours.", "Its runs, timed or not, include those on the perfect crystal, but not any shared ones behind its element's energy."]}}